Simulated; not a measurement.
{"formula": "Cs3AgPb2Br9", "space_group": "P-3m1", "property": "plasma frequency and Fermi velocity", "method": {"name": "r²SCAN+rVV10", "program": "The DFT code and BoltzTraP2 26.3.1", "known_error": "In our tests on 28 metals, its plasma frequencies missed the measured ones by 13% in the median and were mostly too high, most of all in the magnets Fe and FeSn, at 1.7 and 2.6 times the measured."}, "notes": ["BoltzTraP2 interpolated the bands from 131 irreducible k-points. The sums over the Fermi surface are at 300 K, without spin–orbit coupling. The plasma frequency is Drude's, unscreened. All electrons are taken to have one mean free path λ, which isn't calculated. Correlations that make electrons heavier are left out."], "caution": "The crystal's structure or ground state is in some doubt; see the notes after the results.", "values": {"plasma_frequency_eV": 1.75, "rms_fermi_velocity_1e5_m_per_s": 3.47, "resistivity_times_mean_free_path_1e-16_ohm_m2": 60.5, "lowest_plasma_frequency_eV": 1.71, "highest_plasma_frequency_eV": 1.82, "resistivity_times_mean_free_path_along_best_axis_1e-16_ohm_m2": 58.8, "resistivity_times_mean_free_path_along_worst_axis_1e-16_ohm_m2": 61.3}, "structure": {"cell": {"a": 8.027, "c": 9.845}, "sites": [["Cs", "1a", 0, 0, 0], ["Cs", "2d", "1/3", "2/3", 0.3375], ["Ag", "1b", 0, 0, 0.5], ["Pb", "2d", "1/3", "2/3", 0.8179], ["Br", "3e", 0.5, 0, 0], ["Br", "6i", 0.1606, 0.8394, 0.6597]], "relaxed_in": "r²SCAN+rVV10", "starting_structure": "a calculated one from the Alexandria database"}, "ground_state": {"method": "r²SCAN+rVV10", "program": "dft", "energy_above_hull_meV_per_atom": 27, "magnetic_order": "none"}, "notes_on_the_results": {"notes": ["The plasma frequency is 1.71 eV in the ab plane and 1.82 along c, with a root mean square of 1.75. On their own k-mesh, these sums have 0.36 states per eV and atom at the Fermi level.", "The resistivity times λ is 61.3 × 10⁻¹⁶ Ω m² in the ab plane and 58.8 along c, with a harmonic mean of 60.5.", "The remaining notes are on the crystal's structure and ground state.", "The ground state's Fermi level lies about 0.3 eV below a gap of about 2.4 eV, with 1 hole between them for every 15 atoms.", "In our runs, under 1% of the halogen-rich crystals that began from a measured structure were metals without moments. So the real crystal may distort, split its valences or take moments, and have a gap, though HSE06 seldom opened one in such a metal's own structure."]}, "run_times": {"this_property": ["r²SCAN+rVV10 single point with band energies, 5 runs (15 atoms, 100 k-points): from 15 s (bands at 24 k-points) to 69 s (bands at 320 k-points) on 16 vCPUs (Intel Xeon), summing to 3.1 min.", "BoltzTraP2, band interpolation and Boltzmann transport, 3 runs (15 atoms, 2 bands): from 2 s (24 irreducible k-points) to 2 s (131 irreducible k-points) on 4 vCPUs (AMD EPYC), summing to 6 s.", "Together these used 50 vCPU-minutes."]}}